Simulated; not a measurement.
{"formula": "MgGa6Sn", "space_group": "Amm2", "property": "electric field gradients and quadrupole couplings", "method": {"name": "r²SCAN", "program": "dft", "known_error": "In our tests on 74 crystals, 83 quadrupole couplings of various elements lay typically 10% from the measured ones, and within 25% four times in five, though small ones can be far off."}, "notes": ["The gradients are for atoms at rest. Vzz is the tensor's principal value of largest size. A coupling is the size of eQVzz/h, for the isotope's tabulated quadrupole moment Q (Stone, IAEA, INDC(NDS)-0833, 2021). A site's number counts its element's sites in the structure's order.", "Spin–orbit coupling is left out, which can move the gradients at and beside Sn. In our tests it moved some heavy elements' by next to nothing, and Bi's in Bi₂Se₃ by over half.", "The remaining notes are on the crystal's structure and ground state.", "r²SCAN puts grey tin, the reference for Sn, about 0.1 eV per atom too far below white tin, the metal (against the real difference in Mehl et al., arXiv:2010.07168). So a metal's formation energy can be about 0.1 eV too high for each Sn atom, as our fit to measured intermetallics also finds, with a wide scatter. That changes its energy above the hull only where elemental Sn is a competing phase."], "caution": "Some of these results are doubtful; see the notes after them.", "structure": {"cell": {"a": 3.859, "b": 9.32, "c": 8.623}, "sites": [["Mg", "2a", 0, 0, 0], ["Ga", "2a", 0, 0, 0.4697], ["Ga", "2b", 0.5, 0, 0.2481], ["Ga", "4d", 0, 0.2377, 0.2905], ["Ga", "4e", 0.5, 0.2598, 0.538], ["Sn", "2b", 0.5, 0, 0.7233]], "relaxed_in": "r²SCAN", "starting_structure": "a calculated one from the Alexandria database"}, "values": {"sites": {"Mg": {"Vzz_1e21_V_per_m2": 0.12, "asymmetry": 0.45, "isotope": "25Mg", "quadrupole_coupling_size_MHz": 0.588, "highest_NQR_line_MHz": 0.17}, "Ga1": {"Vzz_1e21_V_per_m2": 2.5, "asymmetry": 0.54, "Vzz_axis": "along b", "isotope": "69Ga", "quadrupole_coupling_size_MHz": 10.4, "highest_NQR_line_MHz": 5.42}, "Ga2": {"Vzz_1e21_V_per_m2": 3.56, "asymmetry": 0.29, "Vzz_axis": "along b", "isotope": "69Ga", "quadrupole_coupling_size_MHz": 14.7, "highest_NQR_line_MHz": 7.47}, "Ga3": {"Vzz_1e21_V_per_m2": -1.76, "asymmetry": 0.63, "Vzz_axis": "at 67° to its shortest bond (to Ga)", "isotope": "69Ga", "quadrupole_coupling_size_MHz": 7.28, "highest_NQR_line_MHz": 3.87}, "Ga4": {"Vzz_1e21_V_per_m2": -1.13, "asymmetry": 0.63, "Vzz_axis": "at 60° to its shortest bond (to Ga)", "isotope": "69Ga", "quadrupole_coupling_size_MHz": 4.66, "highest_NQR_line_MHz": 2.48}, "Sn": {"Vzz_1e21_V_per_m2": -7.02, "asymmetry": 0.33}}}, "ground_state": {"method": "r²SCAN", "program": "dft", "energy_above_hull_meV_per_atom": 148, "magnetic_order": "none"}, "notes_on_the_results": {"notes": ["At Ga3, a coarser mesh of k-points changes the gradient by 6%.", "By Löwdin's projections, Ga1's p orbital along the axis of Vzz holds 0.58 electrons, and the two across it 0.63 each on average; Ga2's p orbital along the axis of Vzz holds 0.59 electrons, and the two across it 0.72 each on average; Ga3's p orbital along the axis of Vzz holds 0.70 electrons, and the two across it 0.62 each on average. These counts move charge from anions to cations, so they compare only between sites with like neighbours, and to about 0.03 electron. In our tests an imbalance of under 0.2 electron followed the gradient poorly.", "At Mg and Sn, a coarser mesh of k-points may change the gradient by up to a quarter, or by 0.04 × 10²¹ V/m² where it is small.", "The remaining notes are on the crystal's structure and ground state.", "The crystal's relaxation moved far from the starting structure."]}, "run_times": {"this_property": ["r²SCAN single point with electric field gradients, 2 runs (8 atoms): 17 s (1,200 k-points) and 28 s (2,600 k-points) on 16 vCPUs (AMD EPYC).", "r²SCAN single point (8 atoms, 576 k-points): 41 s on 4 vCPUs (AMD EPYC).", "Together these used 15 vCPU-minutes."]}}